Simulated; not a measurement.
{"formula": "Cs3UI6", "space_group": "P4_2/m", "property": "relaxed structure and formation energy", "method": {"name": "r²SCAN+U (U = 1 eV on uranium)", "program": "dft", "known_error": "On oxides and halides of Ce and uranium in our tests, it missed measured formation enthalpies by 0.04 eV per atom on average."}, "notes": ["A learned potential took the relaxation's first steps, and DFT finished it. No distortion of lower symmetry was looked for, except any that an order of spins or orbitals brings, so the crystal may be unstable against one.", "The values with spin–orbit coupling rest on a further run, with no atom moved and the spins started along c. All the others leave it out.", "The hull is built from a list of measured and predicted phases of these elements, in the same method. Most of those were relaxed by a learned potential and then loosely by DFT, which in a few left the potential's cell as it was.", "The energies of the metals with a U, and of O₂, F₂ and Cl₂, each have a shift that is fitted to measured formation enthalpies.", "A label such as Cs1 counts that element's sites, in the structure's order.", "The formation energy is relative to bcc Cs, uranium's fitted energy and solid I₂.", "Our list of phases has no other structure of this formula, so none was compared.", "The moments on uranium are the spins alone, without the orbital moment, which opposes the spin and is usually as large or larger. The real moments on uranium, and their order, may be quite different, or they may vanish.", "Uranium has no stable isotope, so this crystal is radioactive.", "The formation energy isn't corrected for spin–orbit coupling.", "In our tests on UO₂, CeO₂ and CeF₃, the gap in r²SCAN+U was about 1 to 3 eV too narrow (against the measured gaps in Chen and Kaltsoyannis, J. Phys. Chem. C 126, 11426, 2022; Lukens et al., Chemical Science, 2023; and Itoh et al., Journal of Luminescence, 2009).", "With spin–orbit coupling a gap in r²SCAN+U is usually too narrow, so it needn't be nearer the real one than the gap without.", "r²SCAN+U can choose the wrong magnetic order, or give one to a crystal that really has none."], "caution": "Some of these results are doubtful; see the notes after them.", "values": {"formation_energy_eV_per_atom": -1.634, "energy_above_hull_meV_per_atom": 0, "band_gap_eV": 2.25, "gap_is_direct": false, "least_direct_gap_eV": 2.27, "density_g_per_cm3": 4.61, "volume_Å3_per_atom": 50.35, "magnetic_order": "ferromagnetic", "kind_of_order_is_decided_in_this_method": false, "net_moment_μB_per_formula_unit": 3.0, "band_gap_with_spin_orbit_eV": 1.99, "dimensions_of_bonding": 3, "is_polar": false, "nearest_neighbours_Å": {"U–I": 3.14, "Cs–I": 3.86}, "neighbours": {"Cs1": "8 I (4 at 3.93 and 4 at 3.95 Å) [CsI₈ cube]", "Cs2": "10 I at 3.86 to 4.44 Å", "U": "6 I (2 at 3.14 and 4 at 3.15 Å) [UI₆ octahedron]", "I1": "1 U at 3.14 Å and 4 Cs (1 at 3.86, 1 at 3.87 and 2 at 4.44 Å)", "I2": "1 U at 3.15 Å and 5 Cs at 3.93 to 4.41 Å"}, "lowest_mixture_of_other_formulas": [{"formula": "Cs2UI5", "space_group": "Pnma", "share_of_atoms": 0.8, "formation_energy_eV_per_atom": -1.582, "structure_is_by_analogy": true}, {"formula": "CsI", "space_group": "Pm-3m", "share_of_atoms": 0.2, "formation_energy_eV_per_atom": -1.78, "structure_is_from": "the Materials Project"}], "energy_above_that_mixture_meV_per_atom": -12}, "structure": {"cell": {"a": 10.693, "c": 8.806}, "sites": [["Cs", "2a", 0, 0, 0], ["Cs", "4j", 0.412, 0.2321, 0], ["U", "2c", 0, 0.5, 0], ["I", "4j", 0.2847, 0.5713, 0], ["I", "8k", 0.0616, 0.2994, 0.2517]], "relaxed_in": "r²SCAN+U (U = 1 eV on uranium)", "before_relaxation": {"source": "a guess, made by putting other elements into another crystal's structure, and relaxing or resizing it with learned potentials", "space_group": "P4_2/m", "cell": {"a": 10.779, "c": 8.925}, "sites": [["Cs", "2a", 0, 0, 0], ["Cs", "4j", 0.4338, 0.2255, 0], ["U", "2c", 0, 0.5, 0], ["I", "4j", 0.282, 0.5579, 0], ["I", "8k", 0.0546, 0.3004, 0.2467]]}}, "notes_on_the_results": {"notes": ["The magnetic order is undecided, since the lowest states are too close to rank with confidence. The spins lie 8.7 Å or more apart and hardly couple, so they would be paramagnetic at all but the lowest temperatures.", "The gap depends on the order: in r²SCAN+U and on the same k-points, another state, with opposed spins and no net moment, has a gap that is 0.11 eV wider.", "Occupations of the f shells' natural orbitals, out of 1 for each spin, with U = 1 eV on uranium: U, majority 1.00 × 3, 0.04 × 3, 0.00 and minority 0.03 × 3, 0.01 × 3, 0.00. These 5f orbitals are found without spin–orbit coupling, which would mix them, so the real states are combinations of them.", "The electrons with a U may settle in several states, and this is the lowest that a search found in this cell.", "The band gap is indirect, from R to Γ. Both edges of the gap belong to the majority spin. The least direct gap within one spin lies at Γ.", "Its band edges weren't searched for again with spin–orbit coupling, so its gap with that may be too wide."]}, "run_times": {"relaxation_and_ground_state": ["The learned potential PET-OMat, first guess at the structure, which DFT may not use (20 atoms): 7 s on 4 vCPUs (AMD EPYC).", "r²SCAN+U single point, 3 runs (spin-polarised): from 53 s (40 atoms, 6 k-points, light settings) to 2.2 min (20 atoms, 3×3×3 k-mesh) on 16 vCPUs (Intel Xeon), summing to 4.0 min.", "r²SCAN+U single point, 6 runs (20 atoms, light settings): from 80 s (8 k-points, spin-polarised) to 3.0 min (8 k-points) on 4 vCPUs (Intel Xeon), summing to 11 min.", "r²SCAN+U search for the lowest filling of the orbitals, 2 runs (20 atoms, 4 k-points, spin-polarised, light settings): 82 s to 2.7 min each on 4 vCPUs (Intel Xeon).", "r²SCAN+U relaxation, 3 runs (20 atoms, spin-polarised): from 3.4 min to 7.2 min (both of those: 54 k-points, 2 steps) on 16 vCPUs (Intel Xeon), summing to 16 min.", "r²SCAN+U single point with band energies, 3 runs (20 atoms, spin-polarised): from 1.7 min (54 k-points, bands at 33 k-points) to 3.0 min (54 k-points, bands at 31 k-points) on 16 vCPUs, summing to 6.4 min.", "r²SCAN+U+SOC single point with band energies (20 atoms, 8 k-points, bands at 12 k-points): 11 min on 16 vCPUs (Intel Xeon).", "Together these used 11 vCPU-hours."]}}